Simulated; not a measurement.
{"formula": "KLi6BiO6", "space_group": "R-3m", "property": "electronic permittivity and Born charges", "method": {"name": "HSE06 perturbation theory, with the ions held, on the structure from r²SCAN", "program": "dft", "known_error": "In our tests of HSE06 on 19 crystals without moments, the electronic permittivity was typically 2% from the measured one, and at worst 35% too low."}, "notes": ["The indices and the reflectance, at normal incidence, hold well below the gap and above the vibrations, and the polarisability is by Clausius and Mossotti's relation. A single permittivity is a mean over directions, and the single index and the reflectance follow from the mean electronic permittivity. The principal indices are listed lowest first, and the birefringence is their spread.", "Tensors have x along a and y in the plane of a and b, and a Born tensor is that of the atom at its site's listed position, with a row for each direction of the field.", "The structure's stability wasn't tested in HSE06.", "The values leave out spin–orbit coupling.", "The remaining notes are on the crystal's structure and ground state.", "The gap in r²SCAN is typically 20 to 30% too narrow, by our tests."], "structure": {"cell": {"a": 8.399, "c": 7.287}, "sites": [["K", "3a", 0, 0, 0], ["Li", "18g", 0.3448, 0, 0.5], ["Bi", "3b", 0, 0, 0.5], ["O", "18h", 0.1237, 0.8763, 0.6557]], "relaxed_in": "r²SCAN", "starting_structure": "a measured one from the Crystallography Open Database"}, "values": {"electronic_permittivity": 3.27, "refractive_index": 1.81, "principal_refractive_indices": [1.793, 1.814, 1.814], "birefringence": 0.022, "reflectance_below_the_gap": 0.083, "electronic_polarisability_Å3_per_formula_unit": 15.2, "electronic_permittivity_tensor": [[3.29, 0, 0], [0, 3.29, 0], [0, 0, 3.21]], "born_charges_e": [{"site": "K", "mean": 1.29, "tensor": [[1.27, 0, 0], [0, 1.27, 0], [0, 0, 1.33]]}, {"site": "Li", "mean": 0.99, "tensor": [[1.18, 0, 0], [0, 0.79, 0.29], [0, 0.1, 1.0]]}, {"site": "Bi", "mean": 4.15, "tensor": [[4.24, 0, 0], [0, 4.24, 0], [0, 0, 3.96]]}, {"site": "O", "mean": -1.9, "tensor": [[-2.02, 0.2, -0.41], [0.2, -1.79, 0.24], [-0.43, 0.25, -1.88]]}]}, "ground_state": {"method": "r²SCAN", "program": "dft", "energy_above_hull_meV_per_atom": 0, "magnetic_order": "none"}, "run_times": {"this_property": ["HSE06 single point (14 atoms, 54 k-points): 17 s on 16 vCPUs (AMD EPYC).", "HSE06 DFPT permittivity and Born charges with their ground state (14 atoms, 54 k-points, further k-points of its own for the field's response): 50 s on 16 vCPUs (AMD EPYC).", "Together these used 18 vCPU-minutes."]}}